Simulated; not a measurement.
{"formula": "La2MgIr4Ge3", "space_group": "P-4m2", "property": "Mössbauer parameters", "of": {"nucleus": "193Ir"}, "method": {"name": "r²SCAN", "program": "dft", "known_error": "These runs use's own PAW data, which differ from the ground state's."}, "notes": ["Spin–orbit coupling is left out, which can move the gradients at and beside Ir. In our tests it moved some heavy elements' by next to nothing, and Bi's in Bi₂Se₃ by over half."], "structure": {"cell": {"a": 4.211, "c": 10.675}, "sites": [["La", "2g", 0, 0.5, 0.2516], ["Mg", "1a", 0, 0, 0], ["Ir", "1c", 0.5, 0.5, 0.5], ["Ir", "1d", 0, 0, 0.5], ["Ir", "2g", 0, 0.5, 0.857], ["Ge", "1b", 0.5, 0.5, 0], ["Ge", "2g", 0, 0.5, 0.6245]], "relaxed_in": "r²SCAN", "starting_structure": "a calculated one from the Alexandria database"}, "values": {"sites": {"Ir1": {"isomer_shift_mm_per_s": -0.46, "quadrupole_splitting_mm_per_s": 1.47, "Vzz_1e21_V_per_m2": 9.56, "asymmetry": 0, "Vzz_axis": "along c"}, "Ir2": {"isomer_shift_mm_per_s": -0.47, "quadrupole_splitting_mm_per_s": 1.07, "Vzz_1e21_V_per_m2": 6.96, "asymmetry": 0, "Vzz_axis": "along c"}, "Ir3": {"isomer_shift_mm_per_s": 1.1, "quadrupole_splitting_mm_per_s": 4.28, "Vzz_1e21_V_per_m2": 27.3, "asymmetry": 0.32, "Vzz_axis": "at right angles to c"}}, "mean_isomer_shift_mm_per_s": 0.31}, "ground_state": {"method": "r²SCAN", "program": "dft", "energy_above_hull_meV_per_atom": 0, "magnetic_order": "none"}, "notes_on_the_results": {"notes": ["The parameters are for atoms at rest. Velocities are for the γ ray of 73 keV. The splitting has the sign of eQVzz, for the ground level's tabulated quadrupole moment Q of +751 mb (Stone, IAEA, INDC(NDS)-0833, 2021). A site's number counts its element's sites in the structure's order.", "By Löwdin's projections in the DFT code, Ir1's d orbitals hold 8.08 electrons, and dxy + dx²−y² − (dxz + dyz)/2 − dz² is −0.19, with z along the axis of Vzz; Ir2's d orbitals hold 8.07 electrons, and dxy + dx²−y² − (dxz + dyz)/2 − dz² is −0.17, with z along the axis of Vzz; Ir3's d orbitals hold 8.31 electrons, and dxy + dx²−y² − (dxz + dyz)/2 − dz² is −0.17, with z along the axis of Vzz. These counts move charge from anions to cations, so they compare only between sites with like neighbours, and to about 0.03 electron. A positive imbalance makes Vzz more positive, but uneven p orbitals, which aren't counted, often outweigh it.", "The isomer shift is against Ir metal, from the density at the nucleus by a straight line that is fitted to the measured shifts of 7 sites. So few sites make the known error itself unsure, and five of them are complex ions, which we calculated in salts of our own choice."]}, "run_times": {"this_property": ["r²SCAN single point with electric field gradients (10 atoms, 2,250 k-points): 3.6 min on 4 vCPUs (Intel Xeon).", "r²SCAN single point with electric field gradients on a coarser k-mesh as a check (10 atoms, 968 k-points): 62 s on 4 vCPUs (Intel Xeon).", "r²SCAN single point (10 atoms, 486 k-points): 37 s on 4 vCPUs (AMD EPYC).", "Together these used 21 vCPU-minutes."]}}